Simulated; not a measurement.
{"material": "amorphous SiO₂/largely crystalline HfO₂ with an oxide layer of 50% Gd and 50% La, at 10.9×10¹⁴ cations/cm²", "family": "thinner and thicker dipole layers between amorphous silica and largely crystalline hafnia", "design": {"dopant": "Gd", "codopant": "La", "share": 50, "cations": 12}, "added_cations_1e14_per_cm2": {"Gd": 5.44, "La": 5.44}, "method": "Learned potentials made this structure. NEP89 quenched the two films, and PET-MAD relaxed them, and then, with every mass set to 25 u, melted the middle of the stack at 5000 K, held it at 3200 K for 4.5 ps, cooled it to 1400 K in 9 ps and then to 100 K, and relaxed it. r²SCAN in VASP at 420 eV (PAW, Γ point, dipole correction) then relaxed it for up to 12 steps, towards 0.12 eV/Å. Atoms tagged 0 stayed where the potentials put them, and those tagged 2 moved as one body. A threshold shift is the vacuum step of a blank, which is the same stack with a layer of HfO₂, less this stack's. The learned potential is poor for open 4f shells, so it melted Y in place of Gd, and only the DFT relaxation tells the two apart. There Gd is trivalent, with its 4f electrons held in the core, so their levels are left out of the gap. Our DFT code has no PAW file of Eu, Gd or Yb with 4f in the core, so VASP calculated these cells. The undoped ones are our DFT code's. The blank's layer has as many cations as this one. What HSE06 adds to the blank is taken from a blank with eight. No cell was tested for whether bonds still join the silica to the hafnia.", "check_against_measurements": "At this dose the method failed its check. With La, Al and Y, mean shifts from the blank were 0.37 V off, where predicting no shift gives 0.29, though the three came out in the measured order. From the stack with no layer, which wasn't the check's zero, they were 0.20 V off. The measured values were interpolated or scaled from other doses, and the other elements and quantities are unchecked at this one. Measured with Gd alone, in other stacks: about −0.35 V from a cap of unknown dose, though +0.11 V without the gate's silicon overlayer (Caraveo-Frescas et al., Applied Physics Letters, 2012). Measured with La alone, in other stacks: −55 mV for each 10¹⁴/cm² (Suarez-Segovia et al., IEEE Electron Device Letters), and −0.35 V from a cap of unknown dose (Sato et al., VLSI Symposium 2008).", "limits": "There is no silicon channel, gate metal or fixed charge, and the layer was put at the interface by hand. The potentials have no explicit long-range electrostatics. PET-MAD's energies favour large dipoles more than r²SCAN's do, so it probably exaggerates differences between layers. The slab's free faces can set its gap. The melt's height is fixed by an assumed volume for each oxide, which the added thickness mostly repeats.", "note": "This is one small glass. Its step scatters from glass to glass by 0.6 to 1.2 V, depending on the layer, so only the mean of many is a prediction. A state's shares are of its weight inside VASP's PAW spheres, and another division would give other shares.", "zero_of_the_shifts": "The blank only adds HfO₂ to HfO₂, which should shift nothing, yet its vacuum step lies 0.41 ± 0.05 V from that of the stack with no layer, for an unknown cause. So the zero of these shifts is unsure by about that much, and those from the blank were mostly more negative than the measured ones.", "threshold_shift_of_all_cells_V": {"mean": -0.717, "standard_error": 0.077, "cells": 127, "mean_from_the_stack_with_no_layer": -0.307}, "r2SCAN": {"vacuum_step_hafnia_less_silica_eV": -1.418, "slab_gap_eV": 4.535, "highest_filled_state_shares": {"Si": 0.0, "O": 0.95, "Hf": 0.0, "La": 0.02, "Gd": 0.02}, "lowest_empty_state_shares": {"Si": 0.0, "O": 0.15, "Hf": 0.83, "La": 0.01, "Gd": 0.0}, "threshold_shift_V": -1.165, "largest_force_left_eV_per_angstrom": 0.253, "dopants": {"Gd": {"effective_coordination_number": 5.44, "oxygen_bond_angstrom": 2.301, "share_of_its_oxygens_on_Si": 0.71, "share_of_its_oxygens_on_Hf": 0.25}, "La": {"effective_coordination_number": 4.86, "oxygen_bond_angstrom": 2.401, "share_of_its_oxygens_on_Si": 0.7, "share_of_its_oxygens_on_Hf": 0.22}}, "Si_O_Si_bridges": 35, "oxygens_on_one_Si": 26, "O_O_bonds": 0}, "structure_from_the_learned_potentials": {"cell_angstrom": [10.5, 10.5, 31.0], "elements": "Si O O O O O Si O O O O O Si Si O Si O O O Si O O O Si O Si Si Si O O Si Si O Si Si Si O O O Si Si O Si O O Si O O O O O Si O Si O O O O Si O Si O Si O O O O O O O O O O O O O O O Hf Hf O O O O O Hf Hf Hf Hf O O O O O O O Hf O Hf Hf O Hf O Hf Hf O O O O O Hf O O O O O O Hf O O O Hf O O Hf Hf O Hf O O Hf O Hf Hf O Hf O O O O O O Hf Hf O O O O O La La O O O O O Gd O La O La O O Gd Gd O Gd O O O La La Gd Gd", "tags": "110111110011111110000100100001110110001000001000001010101010001011100111111222121221212111212211212222212221112112122112121111122212212211122211111111111111111111111111111111", "positions_angstrom": [[9.974, 2.733, 11.601], [2.819, 8.745, 18.325], [5.498, 1.942, 7.828], [7.679, 9.204, 11.528], [9.034, 2.037, 12.69], [2.774, 6.35, 10.752], [2.673, 7.166, 9.408], [0.898, 3.076, 12.316], [8.62, 5.064, 6.728], [3.021, 6.167, 8.034], [2.277, 10.043, 11.476], [9.461, 4.112, 10.912], [6.216, 8.8, 11.012], [5.1, 0.814, 15.573], [7.133, 6.764, 13.652], [8.329, 9.108, 16.999], [7.215, 5.17, 11.5], [2.45, 4.68, 5.825], [6.457, 4.384, 8.057], [3.416, 8.642, 6.289], [3.221, 0.674, 7.468], [8.349, 5.864, 9.222], [1.993, 8.897, 7.085], [6.089, 3.212, 7.006], [1.461, 7.494, 16.606], [8.752, 9.887, 7.35], [2.376, 6.126, 6.52], [6.188, 8.374, 7.84], [5.011, 3.895, 6.002], [3.795, 1.052, 9.799], [7.812, 4.83, 16.593], [3.552, 10.025, 10.494], [9.232, 0.253, 6.051], [8.648, 5.498, 10.782], [2.802, 7.279, 17.489], [0.744, 7.982, 7.612], [3.233, 3.182, 7.821], [9.786, 8.64, 7.523], [1.056, 7.637, 9.174], [7.53, 5.58, 7.844], [8.826, 3.444, 6.629], [0.48, 1.343, 7.668], [0.002, 1.269, 6.109], [3.533, 9.895, 5.259], [2.88, 3.949, 13.777], [3.462, 3.5, 6.221], [7.404, 2.807, 6.158], [4.726, 8.61, 7.222], [8.807, 0.345, 8.67], [3.287, 2.171, 5.315], [4.64, 1.201, 17.116], [3.953, 1.818, 8.37], [5.674, 7.357, 11.583], [2.821, 0.724, 5.862], [0.638, 3.042, 14.984], [9.991, 2.781, 5.702], [4.969, 9.826, 11.321], [9.069, 2.975, 8.171], [6.31, 6.13, 12.424], [6.768, 6.92, 7.422], [9.789, 1.638, 8.728], [0.836, 6.633, 6.682], [1.24, 3.866, 13.715], [7.237, 9.408, 7.176], [3.404, 8.651, 9.546], [10.24, 1.73, 10.282], [2.53, 5.828, 18.28], [3.229, 7.18, 5.608], [1.272, 0.677, 5.348], [9.365, 6.747, 11.524], [5.095, 5.262, 13.064], [6.262, 8.599, 9.404], [8.95, 7.016, 20.035], [8.878, 5.347, 22.03], [1.467, 0.176, 15.724], [10.021, 5.344, 25.692], [1.964, 5.35, 25.731], [7.532, 3.602, 23.923], [2.245, 1.91, 20.062], [0.816, 0.095, 25.312], [1.131, 3.751, 19.978], [10.058, 3.594, 23.735], [1.965, 8.844, 25.731], [8.862, 3.548, 20.137], [4.765, 5.356, 25.673], [10.247, 0.035, 21.561], [3.396, 8.849, 24.197], [10.282, 3.605, 21.586], [2.357, 5.384, 20.428], [3.679, 8.927, 22.073], [4.767, 1.856, 25.675], [0.922, 8.821, 21.934], [10.058, 7.096, 23.735], [4.807, 7.101, 23.714], [8.896, 1.831, 22.075], [3.678, 7.094, 20.268], [8.649, 5.352, 24.219], [3.638, 0.087, 20.024], [8.648, 1.852, 24.219], [0.816, 7.097, 25.314], [7.534, 7.104, 23.924], [6.057, 0.104, 25.307], [4.766, 8.854, 25.671], [2.383, 8.807, 20.481], [0.817, 3.596, 25.314], [2.278, 0.096, 23.913], [4.806, 3.599, 23.718], [3.917, 3.786, 16.357], [8.797, 0.13, 20.107], [1.106, 7.123, 20.029], [6.058, 3.603, 25.306], [0.874, 1.798, 21.569], [6.426, 7.055, 20.009], [7.206, 5.354, 25.736], [3.637, 1.875, 21.953], [2.28, 3.599, 23.916], [10.021, 8.852, 25.691], [7.609, 8.82, 20.234], [6.331, 5.142, 15.907], [1.968, 1.846, 25.731], [6.202, 1.87, 21.903], [6.058, 7.104, 25.303], [6.159, 5.293, 21.782], [0.842, 5.451, 13.602], [5.122, 7.096, 21.624], [7.612, 5.304, 20.316], [6.33, 1.705, 14.994], [3.397, 1.849, 24.199], [7.208, 1.855, 25.741], [7.53, 0.106, 23.925], [4.974, 3.567, 21.573], [7.206, 8.855, 25.737], [3.396, 5.351, 24.199], [4.979, 0.176, 21.597], [2.277, 7.099, 23.912], [8.648, 8.855, 24.218], [8.876, 8.809, 21.978], [1.04, 10.312, 19.912], [6.328, 3.54, 19.925], [4.805, 0.102, 23.718], [10.026, 1.846, 25.688], [10.056, 0.092, 23.732], [10.25, 7.1, 21.639], [7.604, 1.862, 20.47], [3.848, 1.318, 14.627], [7.816, 8.355, 15.671], [3.694, 7.747, 14.005], [3.65, 3.657, 19.942], [0.904, 5.375, 21.88], [9.462, 7.01, 14.084], [10.329, 6.237, 17.978], [9.617, 8.367, 17.715], [8.185, 3.282, 16.444], [6.178, 8.915, 21.68], [9.034, 0.061, 16.705], [5.234, 9.702, 15.729], [0.741, 9.992, 17.595], [7.128, 9.084, 18.138], [9.952, 9.033, 11.151], [6.257, 0.253, 19.906], [2.414, 9.687, 13.842], [4.348, 7.117, 16.975], [7.653, 5.288, 18.175], [4.978, 3.573, 14.524], [2.98, 6.066, 12.84], [1.753, 1.595, 18.164], [5.674, 7.581, 15.19], [3.643, 5.261, 22.053], [9.082, 5.704, 16.046], [0.206, 8.796, 13.202], [8.857, 1.733, 15.012], [4.908, 4.814, 17.983], [2.368, 2.172, 16.174], [4.947, 9.889, 18.178]]}, "structure_after_r2SCAN": {"cell_angstrom": [10.5, 10.5, 31.0], "elements": "Si O O O O O Si O O O O O Si Si O Si O O O Si O O O Si O Si Si Si O O Si Si O Si Si Si O O O Si Si O Si O O Si O O O O O Si O Si O O O O Si O Si O Si O O O O O O O O O O O O O O O Hf Hf O O O O O Hf Hf Hf Hf O O O O O O O Hf O Hf Hf O Hf O Hf Hf O O O O O Hf O O O O O O Hf O O O Hf O O Hf Hf O Hf O O Hf O Hf Hf O Hf O O O O O O Hf Hf O O O O O La La O O O O O Gd O La O La O O Gd Gd O Gd O O O La La Gd Gd", "tags": "110111110011111110000100100001110110001000001000001010101010001011100111111222121221212111212211212222212221112112122112121111122212212211122211111111111111111111111111111111", "positions_angstrom": [[10.0, 2.753, 11.552], [2.562, 8.543, 18.192], [5.498, 1.942, 7.828], [7.698, 9.232, 11.504], [8.981, 2.135, 12.617], [2.803, 6.308, 10.703], [2.688, 7.166, 9.392], [0.934, 2.996, 12.275], [8.62, 5.064, 6.728], [3.021, 6.167, 8.034], [2.283, 10.035, 11.435], [9.586, 4.148, 10.834], [6.242, 8.781, 11.015], [5.114, 0.628, 15.47], [7.254, 6.563, 13.59], [8.29, 8.989, 16.905], [7.257, 5.102, 11.356], [2.45, 4.68, 5.825], [6.457, 4.384, 8.057], [3.416, 8.642, 6.289], [3.221, 0.674, 7.468], [8.408, 5.897, 9.172], [1.993, 8.897, 7.085], [6.089, 3.212, 7.006], [1.351, 7.235, 16.358], [8.752, 9.887, 7.35], [2.376, 6.126, 6.52], [6.188, 8.374, 7.84], [5.011, 3.895, 6.002], [3.825, 1.043, 9.796], [7.731, 4.732, 16.481], [3.574, 10.012, 10.476], [9.232, 0.253, 6.051], [8.713, 5.495, 10.716], [2.639, 7.099, 17.322], [0.744, 7.982, 7.612], [3.233, 3.182, 7.821], [9.786, 8.64, 7.523], [1.066, 7.641, 9.173], [7.53, 5.58, 7.844], [8.826, 3.444, 6.629], [0.48, 1.343, 7.668], [0.002, 1.269, 6.109], [3.533, 9.895, 5.259], [2.901, 3.813, 13.787], [3.462, 3.5, 6.221], [7.404, 2.807, 6.158], [4.726, 8.61, 7.222], [8.807, 0.345, 8.67], [3.287, 2.171, 5.315], [4.618, 0.969, 17.011], [3.953, 1.818, 8.37], [5.757, 7.326, 11.605], [2.821, 0.724, 5.862], [0.622, 2.932, 14.926], [9.991, 2.781, 5.702], [4.973, 9.782, 11.329], [9.069, 2.975, 8.171], [6.387, 6.026, 12.347], [6.768, 6.92, 7.422], [9.789, 1.638, 8.728], [0.836, 6.633, 6.682], [1.262, 3.763, 13.683], [7.237, 9.408, 7.176], [3.418, 8.647, 9.524], [10.251, 1.717, 10.269], [2.38, 5.656, 18.138], [3.229, 7.18, 5.608], [1.272, 0.677, 5.348], [9.394, 6.738, 11.496], [5.155, 5.157, 12.972], [6.255, 8.576, 9.406], [8.804, 6.811, 19.911], [8.703, 5.149, 21.896], [1.487, 0.047, 15.62], [9.824, 5.142, 25.528], [1.767, 5.148, 25.567], [7.335, 3.4, 23.759], [2.093, 1.716, 19.993], [0.619, -0.108, 25.148], [0.996, 3.543, 19.884], [9.861, 3.391, 23.57], [1.768, 8.641, 25.567], [8.711, 3.337, 20.016], [4.568, 5.154, 25.509], [10.08, -0.142, 21.43], [3.199, 8.646, 24.032], [10.122, 3.415, 21.448], [2.205, 5.188, 20.297], [3.495, 8.718, 21.931], [4.57, 1.653, 25.51], [0.735, 8.634, 21.778], [9.861, 6.894, 23.571], [4.61, 6.898, 23.55], [8.699, 1.624, 21.933], [3.538, 6.904, 20.114], [8.452, 5.149, 24.055], [3.513, -0.158, 19.883], [8.451, 1.65, 24.054], [0.619, 6.894, 25.149], [7.337, 6.901, 23.759], [5.86, -0.098, 25.142], [4.569, 8.651, 25.506], [2.214, 8.616, 20.344], [0.62, 3.393, 25.149], [2.081, -0.106, 23.749], [4.609, 3.397, 23.554], [4.012, 3.616, 16.301], [8.666, -0.065, 19.972], [0.97, 6.926, 19.929], [5.861, 3.4, 25.142], [0.683, 1.623, 21.476], [6.28, 6.856, 19.879], [7.009, 5.151, 25.572], [3.453, 1.672, 21.785], [2.083, 3.397, 23.752], [9.824, 8.65, 25.526], [7.447, 8.63, 20.113], [6.256, 5.113, 15.839], [1.771, 1.643, 25.567], [6.008, 1.665, 21.729], [5.861, 6.901, 25.139], [5.981, 5.095, 21.63], [0.865, 5.344, 13.564], [4.956, 6.897, 21.478], [7.474, 5.104, 20.202], [6.367, 1.48, 14.904], [3.2, 1.646, 24.035], [7.012, 1.653, 25.577], [7.333, -0.097, 23.76], [4.818, 3.376, 21.421], [7.009, 8.653, 25.573], [3.199, 5.149, 24.034], [4.822, -0.046, 21.442], [2.08, 6.896, 23.747], [8.451, 8.652, 24.053], [8.694, 8.613, 21.835], [0.945, 10.21, 19.85], [6.191, 3.357, 19.804], [4.608, -0.1, 23.553], [9.829, 1.643, 25.523], [9.859, -0.11, 23.568], [10.09, 6.911, 21.499], [7.44, 1.655, 20.329], [3.882, 1.176, 14.521], [7.848, 8.282, 15.531], [3.716, 7.618, 13.942], [3.516, 3.509, 19.819], [0.727, 5.184, 21.731], [9.554, 6.948, 14.048], [10.223, 6.108, 17.887], [9.57, 8.257, 17.641], [8.079, 3.201, 16.206], [6.0, 8.703, 21.549], [8.962, -0.033, 16.653], [5.196, 9.513, 15.581], [0.639, 9.962, 17.499], [7.058, 8.879, 18.004], [9.972, 9.008, 11.089], [6.141, -0.005, 19.798], [2.488, 9.595, 13.764], [4.225, 7.05, 16.904], [7.576, 5.087, 18.087], [5.058, 3.409, 14.429], [3.017, 5.95, 12.779], [1.698, 1.472, 18.072], [5.704, 7.397, 15.085], [3.466, 5.076, 21.914], [8.998, 5.628, 15.976], [0.242, 8.76, 13.124], [8.857, 1.604, 14.884], [4.831, 4.739, 17.92], [2.393, 2.062, 16.083], [4.814, 9.599, 18.029]]}, "run_times": ["melt and quench of 2 cells with the learned potential PET-MAD, 64 runs (174 atoms): 2,532 to 4,941 s each on 4 vCPUs (AMD EPYC, Intel Xeon).", "r²SCAN relaxation in VASP, 127 runs (174 atoms): 2,236 to 8,205 s each on 16 vCPUs (AMD EPYC, Intel Xeon).", "HSE06 single point in VASP, 4 runs (174 atoms): 1,864 to 2,504 s each on 16 vCPUs (AMD EPYC, Intel Xeon)."]}